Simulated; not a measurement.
{"formula": "Na(H3PO4)(HSO4)", "space_group": "P2_1", "property": "infrared spectrum", "method": {"name": "r²SCAN+rVV10, from the harmonic vibrations at Γ and the Born charges, with the response to a field in r²SCAN", "program": "dft", "known_error": "In our tests of r²SCAN on 200 measured infrared and Raman lines of 41 crystals, half of the frequencies were within 1.6% and nine in ten within 7%, soft ones worst, but no intensity was compared with a measurement."}, "notes": ["By symmetry, the optical modes are 44A + 43B, seen in both Raman and infrared spectra.", "Only a few kinds of bond are examined in naming a mode's motion, so it may also stretch others.", "The lines are at their harmonic, transverse frequencies. Stability away from Γ wasn't calculated. Intensities are areas, averaged over directions and for a mole of the formula as it's written. A relative one has the largest as 100. Brackets give the direction of the field that is absorbed. Only the main shares of the kinetic energy are given.", "The remaining notes are on the crystal's structure and ground state.", "The gap in r²SCAN+rVV10 is typically 20 to 30% too narrow, by our tests."], "caution": "Some of these results are doubtful; see the notes after them.", "values": {"infrared_active_lines": 87, "strongest_line_cm-1": 2929, "its_intensity_km_per_mol": 3697, "total_intensity_km_per_mol": 18817, "highest_polar_longitudinal_frequency_cm-1": 3177, "lines": [{"frequency_cm-1": 64, "symmetry": "B (⊥ b)", "relative_intensity": 0, "raman_active": true, "kinetic_energy": "O 82%"}, {"frequency_cm-1": 71, "symmetry": "A (∥ b)", "relative_intensity": 0, "raman_active": true, "kinetic_energy": "O 60%, Na 23%"}, {"frequency_cm-1": 81, "symmetry": "A (∥ b)", "relative_intensity": 0, "raman_active": true, "kinetic_energy": "O 77%"}, {"frequency_cm-1": 83, "symmetry": "B (⊥ b)", "relative_intensity": 0, "raman_active": true, "kinetic_energy": "O 77%"}, {"frequency_cm-1": 86, "symmetry": "A (∥ b)", "relative_intensity": 0, "raman_active": true, "kinetic_energy": "O 73%"}, {"frequency_cm-1": 104, "symmetry": "A (∥ b)", "relative_intensity": 0, "raman_active": true, "kinetic_energy": "O 68%, S 21%", "motion": "shifts HSO₄ groups"}, {"frequency_cm-1": 106, "symmetry": "B (⊥ b)", "relative_intensity": 0, "raman_active": true, "kinetic_energy": "O 81%"}, {"frequency_cm-1": 108, "symmetry": "A (∥ b)", "relative_intensity": 0, "raman_active": true, "kinetic_energy": "O 78%, P 17%"}, {"frequency_cm-1": 109, "symmetry": "B (⊥ b)", "relative_intensity": 0, "raman_active": true, "kinetic_energy": "O 77%"}, {"frequency_cm-1": 119, "symmetry": "A (∥ b)", "relative_intensity": 0, "raman_active": true, "kinetic_energy": "O 81%"}, {"frequency_cm-1": 124, "symmetry": "B (⊥ b)", "relative_intensity": 0, "raman_active": true, "kinetic_energy": "O 77%"}, {"frequency_cm-1": 133, "symmetry": "A (∥ b)", "relative_intensity": 0, "raman_active": true, "kinetic_energy": "O 53%, Na 35%"}, {"frequency_cm-1": 140, "symmetry": "B (⊥ b)", "relative_intensity": 0, "raman_active": true, "kinetic_energy": "O 80%"}, {"frequency_cm-1": 144, "symmetry": "A (∥ b)", "relative_intensity": 0, "raman_active": true, "kinetic_energy": "O 59%, Na 31%"}, {"frequency_cm-1": 152, "symmetry": "A (∥ b)", "relative_intensity": 0, "raman_active": true, "kinetic_energy": "O 59%, Na 36%"}, {"frequency_cm-1": 159, "symmetry": "B (⊥ b)", "relative_intensity": 0, "raman_active": true, "kinetic_energy": "Na 61%, O 30%"}, {"frequency_cm-1": 173, "symmetry": "B (⊥ b)", "relative_intensity": 0, "raman_active": true, "kinetic_energy": "O 83%"}, {"frequency_cm-1": 179, "symmetry": "B (⊥ b)", "relative_intensity": 1, "raman_active": true, "kinetic_energy": "O 79%"}, {"frequency_cm-1": 183, "symmetry": "A (∥ b)", "relative_intensity": 0, "raman_active": true, "kinetic_energy": "O 59%, Na 30%"}, {"frequency_cm-1": 205, "symmetry": "B (⊥ b)", "relative_intensity": 0, "raman_active": true, "kinetic_energy": "O 70%, Na 20%"}, {"frequency_cm-1": 212, "symmetry": "A (∥ b)", "relative_intensity": 0, "raman_active": true, "kinetic_energy": "Na 47%, O 45%"}, {"frequency_cm-1": 213, "symmetry": "A (∥ b)", "relative_intensity": 0, "raman_active": true, "kinetic_energy": "O 74%"}, {"frequency_cm-1": 218, "symmetry": "A (∥ b)", "relative_intensity": 0, "raman_active": true, "kinetic_energy": "O 55%, Na 35%"}, {"frequency_cm-1": 224, "symmetry": "B (⊥ b)", "relative_intensity": 2, "raman_active": true, "kinetic_energy": "Na 53%, O 36%"}, {"frequency_cm-1": 238, "symmetry": "B (⊥ b)", "relative_intensity": 2, "raman_active": true, "kinetic_energy": "Na 73%, O 23%"}, {"frequency_cm-1": 238, "symmetry": "A (∥ b)", "relative_intensity": 0, "raman_active": true, "kinetic_energy": "O 69%, Na 24%"}, {"frequency_cm-1": 253, "symmetry": "B (⊥ b)", "relative_intensity": 0, "raman_active": true, "kinetic_energy": "O 64%, Na 16%"}, {"frequency_cm-1": 360, "symmetry": "A (∥ b)", "relative_intensity": 0, "raman_active": true, "kinetic_energy": "O 93%", "motion": "bends H₃PO₄ groups"}, {"frequency_cm-1": 366, "symmetry": "B (⊥ b)", "relative_intensity": 0, "raman_active": true, "kinetic_energy": "O 94%", "motion": "bends H₃PO₄ groups"}, {"frequency_cm-1": 384, "symmetry": "A (∥ b)", "relative_intensity": 0, "raman_active": true, "kinetic_energy": "O 93%", "motion": "bends H₃PO₄ groups"}, {"frequency_cm-1": 387, "symmetry": "B (⊥ b)", "relative_intensity": 1, "raman_active": true, "kinetic_energy": "O 94%", "motion": "bends H₃PO₄ groups"}, {"frequency_cm-1": 400, "symmetry": "A (∥ b)", "relative_intensity": 0, "raman_active": true, "kinetic_energy": "O 97%", "motion": "bends HSO₄ groups"}, {"frequency_cm-1": 409, "symmetry": "B (⊥ b)", "relative_intensity": 0, "raman_active": true, "kinetic_energy": "O 94%", "motion": "bends HSO₄ groups"}, {"frequency_cm-1": 448, "symmetry": "B (⊥ b)", "relative_intensity": 1, "raman_active": true, "kinetic_energy": "O 89%", "motion": "bends HSO₄ groups"}, {"frequency_cm-1": 452, "symmetry": "A (∥ b)", "relative_intensity": 1, "raman_active": true, "kinetic_energy": "O 87%", "motion": "bends HSO₄ groups"}, {"frequency_cm-1": 480, "symmetry": "A (∥ b)", "relative_intensity": 0, "raman_active": true, "kinetic_energy": "O 72%, P 23%", "motion": "bends H₃PO₄ groups"}, {"frequency_cm-1": 487, "symmetry": "B (⊥ b)", "relative_intensity": 0, "raman_active": true, "kinetic_energy": "O 70%, P 20%", "motion": "bends H₃PO₄ groups"}, {"frequency_cm-1": 488, "symmetry": "B (⊥ b)", "relative_intensity": 6, "raman_active": true, "kinetic_energy": "O 74%, P 23%", "motion": "bends H₃PO₄ groups"}, {"frequency_cm-1": 509, "symmetry": "A (∥ b)", "relative_intensity": 0, "raman_active": true, "kinetic_energy": "O 77%, P 15%", "motion": "bends H₃PO₄ groups"}, {"frequency_cm-1": 516, "symmetry": "B (⊥ b)", "relative_intensity": 3, "raman_active": true, "kinetic_energy": "O 70%, P 22%", "motion": "bends H₃PO₄ groups"}, {"frequency_cm-1": 530, "symmetry": "A (∥ b)", "relative_intensity": 0, "raman_active": true, "kinetic_energy": "O 77%, P 18%", "motion": "bends H₃PO₄ groups"}, {"frequency_cm-1": 570, "symmetry": "B (⊥ b)", "relative_intensity": 1, "raman_active": true, "kinetic_energy": "O 78%, S 21%", "motion": "bends HSO₄ groups"}, {"frequency_cm-1": 571, "symmetry": "A (∥ b)", "relative_intensity": 1, "raman_active": true, "kinetic_energy": "O 76%, S 21%", "motion": "bends HSO₄ groups"}, {"frequency_cm-1": 589, "symmetry": "A (∥ b)", "relative_intensity": 0, "raman_active": true, "kinetic_energy": "O 70%, S 18%", "motion": "bends HSO₄ groups"}, {"frequency_cm-1": 592, "symmetry": "A (∥ b)", "relative_intensity": 2, "raman_active": true, "kinetic_energy": "O 74%, S 22%", "motion": "bends HSO₄ groups"}, {"frequency_cm-1": 594, "symmetry": "B (⊥ b)", "relative_intensity": 0, "raman_active": true, "kinetic_energy": "O 70%, S 18%", "motion": "bends HSO₄ groups"}, {"frequency_cm-1": 603, "symmetry": "B (⊥ b)", "relative_intensity": 0, "raman_active": true, "kinetic_energy": "O 79%, S 20%", "motion": "bends HSO₄ groups"}, {"frequency_cm-1": 698, "symmetry": "B (⊥ b)", "relative_intensity": 5, "raman_active": true, "kinetic_energy": "H 88%", "motion": "bends H₃PO₄ groups"}, {"frequency_cm-1": 699, "symmetry": "A (∥ b)", "relative_intensity": 0, "raman_active": true, "kinetic_energy": "H 85%", "motion": "bends H₃PO₄ groups"}, {"frequency_cm-1": 741, "symmetry": "A (∥ b)", "relative_intensity": 3, "raman_active": true, "kinetic_energy": "H 90%", "motion": "bends HSO₄ groups"}, {"frequency_cm-1": 750, "symmetry": "B (⊥ b)", "relative_intensity": 2, "raman_active": true, "kinetic_energy": "H 90%", "motion": "bends HSO₄ groups"}, {"frequency_cm-1": 777, "symmetry": "A (∥ b)", "relative_intensity": 0, "raman_active": true, "kinetic_energy": "H 93%", "motion": "bends H₃PO₄ groups"}, {"frequency_cm-1": 781, "symmetry": "B (⊥ b)", "relative_intensity": 5, "raman_active": true, "kinetic_energy": "H 94%", "motion": "bends H₃PO₄ groups"}, {"frequency_cm-1": 811, "symmetry": "B (⊥ b)", "relative_intensity": 8, "raman_active": true, "kinetic_energy": "H 93%", "motion": "bends H₃PO₄ groups"}, {"frequency_cm-1": 822, "symmetry": "A (∥ b)", "relative_intensity": 0, "raman_active": true, "kinetic_energy": "H 91%", "motion": "bends H₃PO₄ groups"}, {"frequency_cm-1": 881, "symmetry": "A (∥ b)", "relative_intensity": 8, "raman_active": true, "kinetic_energy": "O 72%, S 24%", "motion": "stretches S–O"}, {"frequency_cm-1": 885, "symmetry": "B (⊥ b)", "relative_intensity": 0, "raman_active": true, "kinetic_energy": "O 87%", "motion": "stretches P–O symmetrically"}, {"frequency_cm-1": 897, "symmetry": "B (⊥ b)", "relative_intensity": 0, "raman_active": true, "kinetic_energy": "O 78%, S 17%", "motion": "stretches S–O"}, {"frequency_cm-1": 905, "symmetry": "A (∥ b)", "relative_intensity": 0, "raman_active": true, "kinetic_energy": "O 92%", "motion": "stretches P–O symmetrically"}, {"frequency_cm-1": 1012, "symmetry": "B (⊥ b)", "relative_intensity": 7, "raman_active": true, "kinetic_energy": "O 64%, P 20%", "motion": "stretches P–O antisymmetrically"}, {"frequency_cm-1": 1017, "symmetry": "B (⊥ b)", "relative_intensity": 14, "raman_active": true, "kinetic_energy": "O 59%, P 35%", "motion": "stretches P–O antisymmetrically"}, {"frequency_cm-1": 1018, "symmetry": "A (∥ b)", "relative_intensity": 10, "raman_active": true, "kinetic_energy": "O 60%, P 24%", "motion": "stretches P–O antisymmetrically"}, {"frequency_cm-1": 1029, "symmetry": "A (∥ b)", "relative_intensity": 4, "raman_active": true, "kinetic_energy": "O 62%, P 34%", "motion": "stretches P–O antisymmetrically"}, {"frequency_cm-1": 1037, "symmetry": "A (∥ b)", "relative_intensity": 20, "raman_active": true, "kinetic_energy": "O 66%, P 17%"}, {"frequency_cm-1": 1060, "symmetry": "B (⊥ b)", "relative_intensity": 6, "raman_active": true, "kinetic_energy": "O 66%"}, {"frequency_cm-1": 1086, "symmetry": "A (∥ b)", "relative_intensity": 3, "raman_active": true, "kinetic_energy": "O 53%, H 24%, P 17%"}, {"frequency_cm-1": 1144, "symmetry": "B (⊥ b)", "relative_intensity": 3, "raman_active": true, "kinetic_energy": "O 54%, P 28%", "motion": "stretches P–O"}, {"frequency_cm-1": 1178, "symmetry": "B (⊥ b)", "relative_intensity": 15, "raman_active": true, "kinetic_energy": "O 45%, H 27%, S 26%", "motion": "stretches S–O antisymmetrically"}, {"frequency_cm-1": 1179, "symmetry": "A (∥ b)", "relative_intensity": 0, "raman_active": true, "kinetic_energy": "H 58%, O 20%", "motion": "bends H₃PO₄ groups"}, {"frequency_cm-1": 1181, "symmetry": "B (⊥ b)", "relative_intensity": 3, "raman_active": true, "kinetic_energy": "H 76%", "motion": "bends H₃PO₄ groups"}, {"frequency_cm-1": 1189, "symmetry": "A (∥ b)", "relative_intensity": 4, "raman_active": true, "kinetic_energy": "O 46%, S 26%, H 24%", "motion": "stretches S–O antisymmetrically"}, {"frequency_cm-1": 1202, "symmetry": "B (⊥ b)", "relative_intensity": 1, "raman_active": true, "kinetic_energy": "H 62%, O 19%", "motion": "bends H₃PO₄ groups"}, {"frequency_cm-1": 1205, "symmetry": "A (∥ b)", "relative_intensity": 1, "raman_active": true, "kinetic_energy": "H 78%", "motion": "bends H₃PO₄ groups"}, {"frequency_cm-1": 1243, "symmetry": "A (∥ b)", "relative_intensity": 0, "raman_active": true, "kinetic_energy": "O 50%, S 34%, H 16%", "motion": "stretches S–O antisymmetrically"}, {"frequency_cm-1": 1246, "symmetry": "B (⊥ b)", "relative_intensity": 8, "raman_active": true, "kinetic_energy": "H 51%, O 27%, S 16%"}, {"frequency_cm-1": 1275, "symmetry": "B (⊥ b)", "relative_intensity": 7, "raman_active": true, "kinetic_energy": "H 50%, O 28%, S 19%"}, {"frequency_cm-1": 1283, "symmetry": "A (∥ b)", "relative_intensity": 0, "raman_active": true, "kinetic_energy": "H 78%", "motion": "bends H₃PO₄ groups"}, {"frequency_cm-1": 1375, "symmetry": "A (∥ b)", "relative_intensity": 2, "raman_active": true, "kinetic_energy": "H 81%", "motion": "bends HSO₄ groups"}, {"frequency_cm-1": 1378, "symmetry": "B (⊥ b)", "relative_intensity": 6, "raman_active": true, "kinetic_energy": "H 77%", "motion": "bends HSO₄ groups"}, {"frequency_cm-1": 2833, "symmetry": "A (∥ b)", "relative_intensity": 27, "raman_active": true, "kinetic_energy": "H 93%", "motion": "stretches O–H"}, {"frequency_cm-1": 2871, "symmetry": "B (⊥ b)", "relative_intensity": 68, "raman_active": true, "kinetic_energy": "H 93%", "motion": "stretches O–H"}, {"frequency_cm-1": 2929, "symmetry": "B (⊥ b)", "relative_intensity": 100, "raman_active": true, "kinetic_energy": "H 93%", "motion": "stretches O–H"}, {"frequency_cm-1": 2931, "symmetry": "A (∥ b)", "relative_intensity": 19, "raman_active": true, "kinetic_energy": "H 93%", "motion": "stretches O–H"}, {"frequency_cm-1": 2983, "symmetry": "A (∥ b)", "relative_intensity": 56, "raman_active": true, "kinetic_energy": "H 93%", "motion": "stretches O–H"}, {"frequency_cm-1": 3004, "symmetry": "B (⊥ b)", "relative_intensity": 4, "raman_active": true, "kinetic_energy": "H 93%", "motion": "stretches O–H"}, {"frequency_cm-1": 3126, "symmetry": "A (∥ b)", "relative_intensity": 34, "raman_active": true, "kinetic_energy": "H 93%", "motion": "stretches O–H"}, {"frequency_cm-1": 3150, "symmetry": "B (⊥ b)", "relative_intensity": 19, "raman_active": true, "kinetic_energy": "H 93%", "motion": "stretches O–H"}]}, "structure": {"cell": {"a": 5.416, "b": 6.71, "c": 8.483, "beta": 96.43}, "sites": [["Na", "2a", 0.0133, 0, 0.4461], ["H", "2a", 0.0884, 0.6398, 0.927], ["H", "2a", 0.1552, 0.5504, 0.2476], ["H", "2a", 0.4325, 0.0427, 0.868], ["H", "2a", 0.4556, 0.516, 0.7761], ["P", "2a", 0.1235, 0.251, 0.8803], ["S", "2a", 0.4588, 0.2676, 0.3613], ["O", "2a", 0.0105, 0.6374, 0.2664], ["O", "2a", 0.0466, 0.7643, 0.9853], ["O", "2a", 0.1799, 0.4596, 0.8286], ["O", "2a", 0.2862, 0.2766, 0.4802], ["O", "2a", 0.2798, 0.7684, 0.5791], ["O", "2a", 0.3622, 0.1361, 0.9429], ["O", "2a", 0.3999, 0.0609, 0.2801], ["O", "2a", 0.3999, 0.4234, 0.2396]], "relaxed_in": "r²SCAN+rVV10", "starting_structure": "a calculated one from the Materials Project"}, "ground_state": {"method": "r²SCAN+rVV10", "program": "dft", "energy_above_hull_meV_per_atom": 0, "magnetic_order": "none"}, "notes_on_the_results": {"notes": ["The Born charges, as means over directions and each element's atoms, are 1.15 for Na, 0.82 for H, 3.33 for P, 3.32 for S and −1.38 for O. A line's dipole needn't follow from the mean Born charges, since their principal values run from 0.24 to 1.82 for H and from −2.54 to −0.75 for O.", "A proton lies in a short hydrogen bond, which harmonic vibrations describe poorly."]}, "run_times": {"this_property": ["r²SCAN+rVV10 finite-difference Γ-point phonons with their ground state (30 atoms, 36 k-points): 6.4 min on 16 vCPUs (AMD EPYC).", "r²SCAN DFPT permittivity and Born charges with their ground state (30 atoms, 36 k-points, further k-points of its own for the field's response): 15 s on 16 vCPUs (AMD EPYC).", "Together these used 1.8 vCPU-hours."]}}